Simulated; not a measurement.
{"formula": "KPu2F6", "space_group": "I4/mmm", "property": "optical response and colour of a metal", "method": {"name": "r²SCAN+U (U = 1 eV on Pu)", "program": "dft", "known_error": "In our tests on 21 metals, its reflectance near 633 nm missed the measured one by 4 percentage points in the median, but by 19 to 28 in copper, TiN and AuAl₂, and in an earlier test by 38 in VN."}, "notes": ["The spectrum is that of independent particles, without local fields or spin–orbit coupling. The free electrons' damping isn't calculated, but taken as 0.1 eV. The transitions between bands are smeared by 0.1 eV, and their lifetimes, which would smooth peaks and dips, are left out.", "A reflectance is a flat surface's at normal incidence, and the colour is that of its mirror reflection in daylight. They and ε are means over polarisations. The film is free-standing and has that mean ε, and the sunlight is AM1.5G. The sphere is far smaller than the wavelength, and a value for a range is a mean over photon energy.", "The lowest plasmon is taken as the first energy at which ε₁ rises through zero with an ε₂ under 2, or under 5 if that zero is sharp. The strongest peak of energy loss can lie far higher.", "The remaining notes are on the crystal's structure and ground state.", "The ground state's moments on plutonium are the spins alone, without the orbital moments that spin–orbit coupling brings. The real moments on plutonium, and their order, may be quite different, and in many such metals they vanish.", "r²SCAN+U can choose the wrong magnetic order, or give one to a crystal that really has none."], "caution": "The crystal's structure or ground state is in some doubt; see the notes after the results.", "values": {"unscreened_plasma_energy_of_free_electrons_eV": 0.71, "polarisation_of_plasmon_and_onset": "across c", "lowest_plasmon_eV": 0.48, "interband_onset_eV": 7.94, "width_of_clear_window_above_plasmon_eV": 7.46, "reflectance_percent": {"450 nm": 8, "550 nm": 9, "633 nm": 7, "650 nm": 6}, "permittivity_at_633_nm": {"ε1": 2.8, "ε2": 0.28}, "interband_ε2": {"0.5 eV": 0.0, "0.75 eV": 0.0, "1 eV": 0.15, "1.25 eV": 0.3, "1.5 eV": 0.58, "2 eV": 0.24, "3 eV": 0.65, "5 eV": 0.4}, "colour_CIELAB": {"L*": 35, "a*": -8, "b*": 1, "C*": 8}, "sunlight_absorbed_by_an_opaque_piece_percent": 92, "daylight_through_a_10_nm_film_percent": 93, "width_of_hyperbolic_range_eV": null, "absorption_of_a_small_sphere_in_water_um2_per_um3": {"400 to 700 nm": 4.8, "700 to 1350 nm": 1.6}, "mean_interband_ε2_from_800_to_2500_nm": 0.21}, "structure": {"cell": {"a": 4.092, "c": 18.151}, "sites": [["K", "2a", 0, 0, 0], ["Pu", "4e", 0, 0, 0.3358], ["F", "4d", 0, 0.5, 0.25], ["F", "8g", 0, 0.5, 0.0959]], "relaxed_in": "r²SCAN+U (U = 1 eV on Pu)", "starting_structure": "a calculated one from the Alexandria database"}, "ground_state": {"method": "r²SCAN+U", "program": "dft", "energy_above_hull_meV_per_atom": 22, "magnetic_order": "ferromagnetic", "kind_of_order_is_decided_in_this_method": false}, "notes_on_the_results": {"notes": ["The free electrons' plasma energy is 0.71 eV (0.9 across c and 0.1 along c). The plasmon is given for light polarised across c, where the crystal conducts best. With the transitions between bands, the lowest plasmon lies at 0.48 eV, where that polarisation's ε₁ rises through zero and ε₂, with the free electrons' part, is 0.65. By axis, the lowest plasmons are: 0.48 eV across c and 0.22 eV along c.", "Up to 8 eV, the mean ε₂ of the transitions between bands has local peaks of 0.58 at 1.5 eV, 1.4 at 2.7 eV, 0.89 at 3.4 eV and 0.69 at 4.6 eV. For light polarised across c, the ε₂ of the transitions between bands first reaches 1 at 7.94 eV. It stays under 1 from the plasmon up to 7.94 eV, which is a clear window of 7.46 eV.", "At 633 nm, depending on the polarisation, it reflects 5% across c and 9% along c, a contrast of 3 points by the unrounded values.", "Between 0.5 and 5 eV, a small sphere of it in water absorbs with its most prominent peak at 2.80 eV, where its cross-section for each volume is 10 μm² per μm³ and ε is 2.6 + 2.3i for the polarisation that absorbs most. The sphere's plasmon needs ε₁ near −3.5 and a small ε₂.", "From 0.3 eV, the lowest energy that is looked at, to 0.56 eV the crystal is hyperbolic: ε₁ is negative for one polarisation and positive for another, and in both larger in size than ε₂. The loss matters least at 0.36 eV, where ε is −2.3 + 1.5i across c and 2.1 + 0.01i along c. Its upper end is set by the negative ε₁, and just beyond it ε is −0.63 + 0.66i across c.", "These are the figures of the magnetic order that is given, and can change much with that order. The plasma energy and colour can be far off if the moments are false. Correlation, which makes the electrons of a narrow f band heavier, is left out, so the real plasma energies are probably lower. Its magnetic order, with its orbitals, has less symmetry than the structure, and so adds to any difference between polarisations. Domains, or warmth, would average that part out. r²SCAN+U misplaces the f levels of Pu, so the transitions from or to them are unreliable.", "The order of its spins splits polarisations that the structure makes alike, so its contrast between polarisations and any hyperbolic range may owe something to that order, and aren't given as values.", "The remaining notes are on the crystal's structure and ground state.", "The lowest calculated mixture of competing phases rests on the fitted energy of Pu, with which that metal's compounds can be off by 1 eV for each of its atoms. Alloys and other metal-rich compounds of Pu are left out in r²SCAN+U, and one of them might lower the mixture.", "The magnetic order is undecided, since the lowest states are too close to rank with confidence.", "An order of the f orbitals strains the crystal by up to 0.8% and shifts atoms by up to 0.02 Å, which is averaged out in the structure that is given.", "The crystal comes out as a metal with its U, which suits insulators: a U favours moments, and an order of charges or orbitals that would open a gap can be missed."]}, "run_times": {"this_property": ["r²SCAN+U single point with independent-particle optics (9 atoms, 576 k-points, 70 empty bands, k·p interpolation between the k-points, spin-polarised): 11 min on 16 vCPUs (AMD EPYC)."]}}